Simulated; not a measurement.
{"formula": "As2S3", "space_group": "P2_1/c", "property": "self-trapping of a carrier as a small polaron", "of": {"carrier": "electron"}, "method": {"name": "r²SCAN+rVV10 supercell at one k-point, searched from several distortions in PBEsol, with the carrier's self-interaction avoided by taking its energy from an orbital of the distorted, neutral cell and its forces from a run with a twentieth of it, and corrected for the cell's size", "program": "VASP 6.6.1, with our DFT code for the permittivities, and pydefect 0.10.1 for the correction", "known_error": "In 34 cases in oxides and halides, of which only three were free holes, it agreed with measurement on whether a carrier traps itself."}, "notes": ["A starting distortion around a single atom was calculated for As, and for no other element.", "Only a few of the crystal's bonds and sites were distorted, so a trap elsewhere isn't ruled out.", "The remaining notes are on the crystal's structure and ground state.", "The gap in r²SCAN+rVV10 is typically 20 to 30% too narrow, by our tests."], "caution": "Some of these results are doubtful; see the notes after them.", "structure": {"cell": {"a": 4.28, "b": 9.634, "c": 12.196, "beta": 110.07}, "sites": [["As", "4e", 0.0992, 0.3075, 0.2342], ["As", "4e", 0.3762, 0.179, 0.0129], ["S", "4e", 0.0569, 0.7061, 0.1224], ["S", "4e", 0.1672, 0.1028, 0.1517], ["S", "4e", 0.3865, 0.6222, 0.9007]], "relaxed_in": "r²SCAN+rVV10", "starting_structure": "a measured one from the Crystallography Open Database"}, "values": {"trapping_energy_eV": 0.0}, "ground_state": {"method": "r²SCAN+rVV10", "program": "our DFT code", "energy_above_hull_meV_per_atom": 0, "magnetic_order": "none"}, "notes_on_the_results": {"notes": ["The supercell has 60 atoms, and its images lie 9.6 Å apart. In that cell, at one mean-value k-point, away from Γ, VASP relaxed three starting distortions with PBEsol, and then with r²SCAN+rVV10 the lowest that stayed localised and the likeliest that didn't. In r²SCAN+rVV10, at that k-point, the undistorted cell's lowest empty orbital is 54% on As and 46% on S, counting only what lies within spheres about the atoms, which would miss much of it if it is s-like.", "No self-trapped electron was found. Held on and around one As (one with 3 S neighbours), it costs 0.05 eV more than a free electron at the conduction-band bottom, and is on the verge of spreading out. So the trapping energy is given as 0, though that cost is within this method's error. A large polaron, wider than the cell, isn't ruled out."]}, "run_times": {"this_property": ["Our DFT code, r²SCAN single point (20 atoms, 20 k-points): 9 s on 4 vCPUs (AMD EPYC).", "Our DFT code, r²SCAN single point (20 atoms, 84 k-points): 10 s on 16 vCPUs (AMD EPYC).", "Our DFT code, r²SCAN single point with band energies, 3 runs (20 atoms, 20 k-points): from 6 s (bands at 37 k-points) to 14 s (bands at 72 k-points) on 16 vCPUs (AMD EPYC), summing to 28 s.", "Our DFT code, r²SCAN DFPT Γ-point phonons, permittivity and Born charges with their ground state (20 atoms, 45 k-points, 45-point k-mesh for the density and further k-points of its own for the field's response): 2.1 min on 16 vCPUs (AMD EPYC).", "pydefect, finite-size charge corrections, 2 runs: 6 to 8 s each on 4 vCPUs (AMD EPYC)."]}}